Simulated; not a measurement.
{"material": "amorphous Al₅₂Hf₄₈ oxynitride with 11% N", "family": "amorphous high-κ oxides", "design": {"base": "Hf", "second": "Al", "second_percent": 52, "third": null, "third_percent": 0, "fourth": null, "fourth_percent": 0, "nitrogen": 11}, "nominal_atomic_percent": {"Al": 19.63, "Hf": 18.12, "N": 6.85, "O": 55.41}, "method": "One cell of this glass, which learned potentials quenched from the melt and DFT then relaxed. One cell's values scatter about the glass's. Springs kept the hot anions from pairing. So fast a quench leaves more disorder than a real glass has, and the composition may really crystallise or unmix. VASP then calculated the cells in r²SCAN+rVV10 at one k-point, without spin. A cell counts as relaxed if no force is over 0.15 eV/Å. A learned potential proposes how the ions follow a strain or a field, and directions in which it slides are pinned. That can leave one cell's modulus a fifth too high. The moduli are Voigt's averages, an upper bound. Neighbours are counted within 1.32 times the cation's usual distance to its three nearest anions, and their means are over the cations. The mean bond length averages each kind of bond's median. The formation energy is from the elements' crystals and molecules, whose runs had their own cutoff and k-meshes, with no correction. The electrons' responses are plain r²SCAN's. The spectrum is of independent electrons on a finer mesh, with the empty bands raised by HSE06's shift. Tauc's line is fitted where α is 30,000 to 200,000 per cm, and no gap is given where it ends well below the cells' lowest transitions. The index is at 633 nm, from ε∞ in a finite field, with that spectrum's dispersion.", "check_against_measurements": {"summary": "Against measurements on dense films and bulk glasses of oxides and oxynitrides, this method's mean error, and its root-mean-square error in a change, were: density 1% low and 5% (45 cases); Young's modulus 18% low and 21% (29 cases); index 1% high and 3% (34 cases); dielectric constant κ 3% low and 37% (76 cases); Tauc gap 13% low and 23% (31 cases, and 1 with no value). Over amorphous materials of all sorts, they were 1% high and 2% for 50 bond lengths, and 1% high and 13% for 53 coordination numbers. No formation energy or thermal conductivity was compared.", "properties": {"density": {"bar": "met", "least_change_taken_as_resolved": "12%"}, "Young's modulus": {"bar": "missed, with an error in a change of 21% (23% among films), against a bar of 11% and 64% for predicting no change", "least_change_taken_as_resolved": "26%"}, "refractive index": {"bar": "missed, with an error in a change of 4.1% among films, against a bar of 3.5% and 19% for predicting no change", "least_change_taken_as_resolved": "7%"}, "dielectric constant κ": {"bar": "missed, with an error in a change of 37% (45% among films), against a bar of 15% and 90% for predicting no change", "least_change_taken_as_resolved": "57%"}, "Tauc gap": {"bar": "missed, with an error in a change of 23%, against a bar of 9% and 39% for predicting no change", "least_change_taken_as_resolved": "26%"}, "mean bond length": {"bar": "missed, with an error in a change of 2.7% among films, against a bar of 2% and 22% for predicting no change", "least_change_taken_as_resolved": "4%"}, "mean coordination number": {"bar": "missed, with an error in a change of 13% (15% among films), against a bar of 10% and 69% for predicting no change", "least_change_taken_as_resolved": "17%"}}}, "atoms_in_the_cell": {"Al": 19, "Hf": 18, "N": 7, "O": 54}, "density_g_per_cm3": 6.784, "youngs_modulus_gpa": 137.12, "mean_coordination": 5.297, "mean_bond_length_angstrom": 1.982, "formation_energy_ev_per_atom": -3.217, "static_dielectric_constant": 14.954, "refractive_index": 1.976, "tauc_gap_ev": 4.876, "bulk_modulus_gpa": 119.718, "shear_modulus_gpa": 52.372, "electronic_dielectric_constant": 3.792, "hse06_gap_between_levels_at_gamma_ev": 4.88, "failures": [], "structure_from_the_learned_potential": {"cubic_cell_side_angstrom": 10.49, "positions_angstrom": {"Al": [[7.369, 3.358, 3.404], [9.591, 6.377, 1.999], [3.301, 4.021, 10.214], [6.121, 8.61, 4.986], [5.027, 3.927, 4.374], [1.726, 7.14, 7.177], [3.987, 5.568, 2.155], [9.99, 9.623, 5.082], [6.854, 0.6, 7.355], [1.582, 9.888, 8.678], [3.578, 6.564, 4.936], [1.259, 9.135, 0.869], [7.604, 0.42, 10.381], [7.595, 3.565, 6.535], [4.411, 0.2, 9.489], [9.731, 4.927, 7.244], [9.327, 9.42, 8.387], [7.136, 6.227, 2.995], [0.985, 1.955, 0.249]], "Hf": [[3.529, 2.225, 7.313], [5.626, 5.92, 7.224], [4.046, 2.273, 2.024], [1.92, 0.926, 4.787], [10.342, 6.79, 9.543], [1.306, 7.621, 3.532], [5.18, 0.881, 4.524], [4.152, 9.109, 6.858], [8.59, 7.275, 6.007], [6.845, 7.576, 10.372], [6.285, 3.422, 9.525], [7.663, 9.248, 2.344], [10.172, 2.001, 7.124], [4.382, 9.46, 1.917], [9.96, 1.087, 2.558], [3.671, 7.306, 9.671], [9.309, 3.722, 10.063], [10.305, 3.907, 3.877]], "N": [[5.947, 10.108, 6.12], [5.833, 2.397, 3.144], [10.054, 3.864, 5.815], [6.598, 9.499, 0.508], [5.905, 9.606, 3.35], [3.525, 0.749, 3.321], [7.896, 7.25, 1.66]], "O": [[3.107, 6.6, 3.252], [4.882, 3.489, 0.412], [9.939, 5.511, 0.547], [7.932, 10.487, 8.683], [2.461, 8.825, 2.201], [1.936, 6.791, 5.461], [8.047, 5.48, 6.796], [4.513, 2.617, 5.571], [3.792, 6.981, 7.45], [6.824, 3.999, 4.959], [3.268, 5.612, 0.481], [2.603, 9.078, 10.133], [8.845, 2.465, 3.48], [0.217, 8.911, 9.607], [9.949, 7.796, 4.611], [4.587, 5.297, 5.517], [4.398, 8.107, 5.095], [3.529, 3.796, 8.522], [4.789, 7.642, 0.932], [5.486, 1.337, 8.491], [3.633, 3.996, 3.049], [2.889, 0.716, 8.687], [10.359, 6.741, 7.209], [8.365, 4.913, 2.979], [0.199, 7.856, 1.644], [9.042, 10.058, 3.618], [10.464, 4.912, 8.82], [3.472, 0.356, 6.02], [7.345, 7.464, 4.268], [2.085, 8.889, 7.304], [0.915, 0.39, 1.096], [6.534, 7.566, 6.575], [1.802, 6.761, 8.968], [10.134, 2.713, 1.189], [1.221, 9.552, 4.398], [8.505, 7.772, 9.106], [5.613, 5.464, 2.887], [4.375, 0.601, 0.699], [0.115, 0.161, 7.976], [1.019, 2.284, 3.492], [8.748, 3.396, 8.023], [0.331, 5.753, 3.176], [8.727, 0.202, 1.224], [0.276, 2.359, 9.202], [4.766, 9.08, 8.803], [5.543, 6.383, 9.209], [2.437, 2.811, 0.625], [7.544, 4.786, 10.105], [9.022, 9.135, 6.602], [1.73, 2.237, 6.526], [7.62, 2.178, 10.281], [6.123, 3.958, 7.573], [7.832, 1.769, 6.487], [10.382, 0.842, 5.431]]}}, "structure_relaxed_by_dft": {"cubic_cell_side_angstrom": 10.469, "positions_angstrom": {"Al": [[7.364, 3.339, 3.395], [9.566, 6.348, 1.997], [3.271, 4.019, 10.202], [6.115, 8.595, 4.968], [5.02, 3.935, 4.334], [1.729, 7.129, 7.166], [3.983, 5.57, 2.138], [9.979, 9.604, 5.078], [6.853, 0.593, 7.348], [1.587, 9.874, 8.647], [3.569, 6.558, 4.933], [1.257, 9.111, 0.848], [7.573, 0.422, 10.388], [7.568, 3.545, 6.522], [4.394, 0.191, 9.468], [9.703, 4.926, 7.226], [9.307, 9.41, 8.379], [7.121, 6.204, 2.991], [0.958, 1.942, 0.248]], "Hf": [[3.567, 2.227, 7.296], [5.636, 5.892, 7.191], [3.997, 2.27, 2.021], [1.939, 0.927, 4.795], [10.308, 6.777, 9.538], [1.314, 7.609, 3.511], [5.191, 0.878, 4.511], [4.171, 9.077, 6.852], [8.573, 7.274, 6.009], [6.802, 7.546, 10.353], [6.229, 3.426, 9.51], [7.658, 9.206, 2.352], [10.172, 2.017, 7.11], [4.386, 9.454, 1.914], [9.952, 1.065, 2.58], [3.654, 7.279, 9.652], [9.268, 3.711, 10.047], [10.3, 3.902, 3.85]], "N": [[5.955, 10.078, 6.113], [5.81, 2.402, 3.125], [10.065, 3.872, 5.793], [6.566, 9.471, 0.543], [5.902, 9.586, 3.345], [3.538, 0.712, 3.305], [7.871, 7.212, 1.639]], "O": [[3.109, 6.59, 3.248], [4.851, 3.51, 0.443], [9.915, 5.476, 0.552], [7.907, 10.463, 8.692], [2.46, 8.786, 2.169], [1.926, 6.792, 5.447], [8.008, 5.476, 6.789], [4.486, 2.627, 5.532], [3.779, 6.964, 7.424], [6.818, 3.979, 4.947], [3.224, 5.605, 0.485], [2.612, 9.064, 10.098], [8.839, 2.449, 3.485], [0.224, 8.898, 9.59], [9.928, 7.781, 4.602], [4.589, 5.294, 5.499], [4.391, 8.098, 5.078], [3.563, 3.797, 8.517], [4.787, 7.582, 0.946], [5.46, 1.333, 8.458], [3.603, 3.998, 3.044], [2.886, 0.717, 8.66], [10.328, 6.746, 7.208], [8.365, 4.902, 2.98], [0.186, 7.831, 1.614], [9.013, 10.038, 3.635], [10.426, 4.909, 8.805], [3.498, 0.36, 6.013], [7.338, 7.461, 4.243], [2.089, 8.878, 7.276], [0.911, 0.382, 1.091], [6.515, 7.562, 6.554], [1.794, 6.743, 8.952], [10.096, 2.699, 1.194], [1.21, 9.552, 4.344], [8.479, 7.764, 9.088], [5.601, 5.429, 2.896], [4.368, 0.619, 0.69], [0.117, 0.167, 7.962], [1.044, 2.275, 3.484], [8.738, 3.399, 7.985], [0.345, 5.747, 3.157], [8.698, 0.217, 1.247], [0.257, 2.356, 9.184], [4.782, 9.045, 8.799], [5.515, 6.348, 9.173], [2.411, 2.797, 0.618], [7.506, 4.79, 10.07], [9.006, 9.134, 6.593], [1.748, 2.235, 6.529], [7.575, 2.181, 10.254], [6.097, 3.925, 7.545], [7.821, 1.76, 6.468], [10.378, 0.841, 5.426]]}}, "run_times": ["melt and quench on the learned potential PET-MAD-S 1.6 (with VASP's single points, to correct its pressure), 6 runs (98 to 101 atoms): 3,873 to 8,260 s each on 4 vCPUs (AMD EPYC, Intel Xeon).", "r²SCAN+rVV10 relaxation in VASP, 6 runs (98 to 101 atoms): 258 to 705 s each on 16 vCPUs (AMD EPYC, Intel Xeon).", "r²SCAN response to a field in VASP, 4 runs (98 atoms): 702 to 3,566 s each on 16 vCPUs (AMD EPYC, Intel Xeon).", "r²SCAN+rVV10 force constants in VASP, 4 runs (98 atoms): 604 to 1,747 s each on 16 vCPUs (AMD EPYC).", "r²SCAN+rVV10 elastic constants in VASP, 6 runs (98 to 101 atoms): 697 to 1,368 s each on 16 vCPUs (AMD EPYC).", "HSE06 levels in VASP, 4 runs (98 atoms): 117 to 228 s each on 16 vCPUs (AMD EPYC, Intel Xeon).", "r²SCAN optical spectrum in VASP, 4 runs (98 atoms): 481 to 700 s each on 16 vCPUs (AMD EPYC)."]}